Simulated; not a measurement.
{"formula": "Mg3Cu4", "space_group": "I4/mmm", "property": "Bader charges", "method": {"name": "r²SCAN, with Bader's analysis of the density", "program": "our DFT code", "known_error": "In our tests on over 100 crystals, our DFT code's and VASP's mean charges of an element differed by 0.01 e in the median, and by about 0.3 e at most, in perchlorates, where our DFT code's match a calculation with all the electrons."}, "notes": ["Sites are numbered by element in the order of the structure's list, and are given only where an element's atoms differ by 0.05 e or more.", "A Bader charge is not an oxidation state: in a salt it's usually smaller, and in an alloy it also counts how the atoms share the space.", "Our own script averages the atoms' charges, and gives any maximum of the density on a bond between two like atoms of a non-metal or metalloid to those atoms.", "Electrons between the atoms, as in an electride, count as an atom's unless the density has a maximum there."], "values": {"mean_charges_e": {"Mg": 1.31, "Cu": -0.98}, "charges_of_unlike_sites_e": {"Mg1": 1.56, "Mg2": 1.18, "Cu1": -1.19, "Cu2": -0.78}, "mean_basin_volumes_Å3": {"Mg": 8.5, "Cu": 20.0}}, "structure": {"cell": {"a": 3.063, "c": 22.47}, "sites": [["Mg", "2a", 0, 0, 0], ["Mg", "4e", 0, 0, 0.3023], ["Cu", "4e", 0, 0, 0.1259], ["Cu", "4e", 0, 0, 0.4274]], "relaxed_in": "r²SCAN", "starting_structure": "a calculated one from the Alexandria database"}, "ground_state": {"method": "r²SCAN", "program": "our DFT code", "energy_above_hull_meV_per_atom": 89, "magnetic_order": "none"}, "run_times": {"this_property": ["Our DFT code, r²SCAN single point with Bader charges (7 atoms, 1,024 k-points): 47 s on 4 vCPUs (Intel Xeon)."]}}